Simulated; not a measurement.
{"formula": "Na3WO4Cl", "space_group": "P4/nmm", "property": "a U for most anions' p and metals' d shells, and the gap", "method": {"name": "ACBN0, starting from the crystal as relaxed in r²SCAN", "program": "Octopus 16.4; Quantum ESPRESSO 7.5", "run_in": "PBEsol+U by ACBN0", "as_run": ["Octopus calculated a U, less its J, for each shell below, from its own orbitals and occupations by ACBN0, self-consistently in PBEsol, without spin or spin–orbit coupling and with no atom moved."], "by_quantity": ["band gap: PBEsol with ACBN0's U's"], "in_general": "ACBN0 gives most anions' p shells and most metals' filled or filling d shells a U, from their Hartree–Fock energy, self-consistently in PBEsol without spin–orbit coupling. Its orbitals aren't orthogonalised, which can change gaps by 1 eV. A magnet starts from its ground state's order, and its orbitals' states aren't searched. On 67 crystals, four magnetic, our tests missed measured gaps by 0.5 eV on average, and by up to 2.4. Octopus calculates the U's and the bands, and Quantum ESPRESSO checks the gap with the same U's. Our own scripts read the gaps from them."}, "notes": ["Octopus calculated a U, less its J, for each shell below, from its own orbitals and occupations by ACBN0, self-consistently in PBEsol, without spin or spin–orbit coupling and with no atom moved.", "The band edges were sought on the k-mesh, and at the ground state's own edges and nearest valleys."], "structure": {"origin_choice": 2, "cell": {"a": 7.466, "c": 5.31}, "sites": [["Na", "2c", 0.25, 0.25, 0.3536], ["Na", "4d", 0, 0, 0], ["W", "2b", 0.75, 0.25, 0.5], ["O", "8i", 0.25, 0.5593, 0.298], ["Cl", "2c", 0.25, 0.25, 0.8386]], "relaxed_in": "r²SCAN", "starting_structure": "a measured one from the Crystallography Open Database"}, "values": {"band_gap_by_ACBN0_in_eV": 5.68, "mean_U_of_the_most_electronegative_anion's_p_shell_by_ACBN0_in_eV": 7.6}, "notes_on_the_results": {"notes": ["Hubbard U: W 5d 1.11, Cl 3p 3.71 and O 2p 7.58 eV. No other shell gets one. A state counts towards a U by its share on that shell, so the U is smaller, often by half, where the shell's band mixes with another.", "Band gap: those U's give 5.68 eV (Quantum ESPRESSO, which checks it, gives 5.67 eV). It is indirect, and the least direct one is 5.90 eV. In plain PBEsol, on the same structure, the gap is 4.65 eV."]}, "run_times": {"this_calculation": ["Octopus, PBEsol ACBN0 self-consistent DFT+U ground state with a second run without U (18 atoms, 16 k-points, 32×44×44 real-space grid): 15 min on 16 vCPUs (AMD EPYC)."]}}